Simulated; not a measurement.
{"formula": "V2O5", "space_group": "P2_1/c", "property": "Seebeck coefficient against doping and temperature", "of": {"carriers": "electrons"}, "method": {"name": "Boltzmann equation at a constant relaxation time, on HSE06's bands with spin–orbit coupling, as our own script fitted them to its levels and r²SCAN's", "program": "The DFT code and BoltzTraP2 26.3.1", "known_error": "In our only tests with gaps over 1 eV in r²SCAN, on three oxides and TiCoSb, whose gaps reach 2.2 eV, it fell short of all 14 measured coefficients, typically by a third."}, "notes": ["BoltzTraP2 interpolated the bands from 237 k-points that symmetry leaves distinct, and misses further points near the edges by about 2 meV.", "Each mass is that of one parabolic band with as many electrons and the same conductivity or Seebeck coefficient.", "The values without an axis are for grains of all orientations side by side. In so low a symmetry the axes are the conductivity's principal ones, which are found anew at each doping and temperature.", "While one sign of carrier conducts, the coefficient depends on how the relaxation time changes with energy, and not on its length. The second set of values has scattering in proportion to the density of states, which in doped crystals missed measurements by more, nearly always falling short, and sometimes had the wrong sign.", "Doping only moves the Fermi level in the static crystal's bands, which is crude at 10²¹ per cm³. Phonon drag and polarons are left out, and whether the crystal can be so doped or so heated isn't calculated.", "The remaining notes are on the crystal's structure and ground state.", "In our tests on thirteen oxides of pentavalent V, the gap in r²SCAN was from 13% narrower than the measured one to 30% wider, and more often wider."], "caution": "The crystal's structure or ground state is in some doubt; see the notes after the results.", "values": {"net_doping_per_cm3": [1e+18, 1e+19, 1e+20, 1e+21], "seebeck_coefficient_microvolt_per_K": {"300 K": [-535, -340, -172, -73], "600 K": [-668, -471, -282, -129], "900 K": [-737, -539, -344, -167]}, "seebeck_coefficient_with_scattering_by_density_of_states_microvolt_per_K": {"300 K": [-455, -261, -93, -29], "600 K": [-566, -369, -184, -63], "900 K": [-639, -442, -250, -97]}, "seebeck_coefficient_by_axis_microvolt_per_K": {"best conducting": {"300 K": [-529, -334, -165, -78], "600 K": [-681, -484, -294, -134], "900 K": [-744, -546, -350, -166]}, "second": {"300 K": [-544, -350, -182, -70], "600 K": [-660, -463, -275, -129], "900 K": [-736, -538, -344, -172]}, "third": {"300 K": [-523, -328, -156, -46], "600 K": [-633, -435, -245, -86], "900 K": [-691, -493, -298, -121]}}, "conductivity_over_relaxation_time_1e18_per_ohm_m_s": {"300 K": [0.027, 0.27, 2.6, 23], "600 K": [0.025, 0.24, 2.4, 22], "900 K": [0.022, 0.22, 2.2, 21]}, "conductivity_over_relaxation_time_by_axis_1e18_per_ohm_m_s": {"best conducting": {"300 K": [0.038, 0.38, 3.6, 36], "600 K": [0.035, 0.35, 3.5, 35], "900 K": [0.033, 0.33, 3.3, 32]}, "second": {"300 K": [0.035, 0.35, 3.5, 29], "600 K": [0.033, 0.33, 3.2, 28], "900 K": [0.029, 0.29, 2.9, 27]}, "third": {"300 K": [0.0078, 0.078, 0.71, 4.5], "600 K": [0.0059, 0.059, 0.56, 3.8], "900 K": [0.0044, 0.044, 0.43, 3.2]}}, "fermi_level_above_the_conduction_band_bottom_eV": {"300 K": [-0.09, -0.03, 0.05, 0.19], "600 K": [-0.25, -0.13, 0.0, 0.17], "900 K": [-0.44, -0.27, -0.08, 0.14]}, "conductivity_mass_in_electron_masses": {"300 K": [1.0, 1.0, 1.1, 1.2], "600 K": [1.1, 1.2, 1.2, 1.3], "900 K": [1.3, 1.3, 1.3, 1.4]}, "seebeck_mass_in_electron_masses": {"300 K": [1.4, 1.4, 1.6, 2.5], "600 K": [1.9, 1.9, 2.0, 2.5], "900 K": [2.2, 2.2, 2.2, 2.4]}, "highest_power_factor_over_relaxation_time_1e10_W_per_m_K2_s": {"300 K": 12, "600 K": 37, "900 K": 57}, "doping_at_that_power_factor_per_cm3": {"300 K": 1e+21, "600 K": 1e+21, "900 K": 1e+21}, "seebeck_coefficient_at_that_power_factor_microvolt_per_K": {"300 K": -73, "600 K": -129, "900 K": -167}, "with_a_coefficient_of_at_least_100_microvolt_per_K": {"highest_power_factor_over_relaxation_time_1e10_W_per_m_K2_s": {"300 K": 11}, "doping_at_that_power_factor_per_cm3": {"300 K": 5e+20}, "seebeck_coefficient_at_that_power_factor_microvolt_per_K": {"300 K": -100}}, "gap_of_these_bands_eV": 3.58}, "structure": {"cell": {"a": 5.078, "b": 5.363, "c": 7.907, "beta": 114.57}, "sites": [["V", "4e", 0.2901, 0.0352, 0.219], ["O", "2a", 0, 0, 0], ["O", "4e", 0.1864, 0.5587, 0.8712], ["O", "4e", 0.4305, 0.1573, 0.7801]], "relaxed_in": "r²SCAN+rVV10", "starting_structure": "a calculated one from the Alexandria database"}, "ground_state": {"method": "r²SCAN+rVV10", "program": "dft", "energy_above_hull_meV_per_atom": 63, "magnetic_order": "none"}, "notes_on_the_results": {"notes": ["The bands are r²SCAN's, corrected by a fit to HSE06's own levels at 41 k-points. Near the edges the fit misses a point that is left out of it by about 6 meV, on average.", "The bands have a gap of 3.58 eV, against a gap of 2.45 eV in r²SCAN with spin–orbit coupling.", "Within 0.3 eV of their bottom, the conduction bands have minima at Γ (one valley) and at Γ (one valley, 0.08 eV higher).", "The highest power factor is sought among the dopings of 10¹⁷ to 10²¹ per cm³ that give the coefficient the carriers' own sign, and leave the Fermi level within 0.5 eV of the gap. At 300, 600 and 900 K it is still rising at one of those limits. At 300 K its coefficient is under 100 μV/K in size, so the carriers' own conduction of heat would leave a poor thermoelectric.", "The remaining notes are on the crystal's structure and ground state.", "The crystal lies 63 meV per atom above another structure of this formula, one from our own calculations in space group P4/n.", "Another structure of this formula, a measured one (COD 2020756) in space group Pmmn, lies 49 meV per atom below the crystal."]}, "run_times": {"this_property": ["r²SCAN single point, 2 runs (14 atoms): 7 s (48 k-points) and 15 s (200 k-points) on 4 vCPUs (AMD EPYC).", "r²SCAN single point with band energies (14 atoms, 48 k-points, bands at 120 k-points): 6 s on 16 vCPUs (AMD EPYC).", "r²SCAN single point with band energies (14 atoms, 48 k-points, bands at 20 k-points): 8 s on 4 vCPUs (AMD EPYC).", "r²SCAN+SOC single point with band energies, 6 runs (14 atoms, 48 k-points): from 7 s (bands at 8 k-points) to 39 s (bands at 93 k-points) on 16 vCPUs (Intel Xeon), summing to 2.0 min.", "Gaussian-process model of a hybrid's correction to the bands, 3 runs: 1 to 2 s each on 4 vCPUs (AMD EPYC), summing to 5 s.", "HSE06+SOC single point with band energies, 2 runs (14 atoms, 24 k-points, light settings): 2.5 min (bands at 18 k-points) and 2.6 min (bands at 12 k-points) on 16 vCPUs (Intel Xeon).", "BoltzTraP2, band interpolation and Boltzmann transport (14 atoms, 12 bands, 237 irreducible k-points): 5 s on 4 vCPUs (AMD EPYC).", "BoltzTraP2, band interpolation and search for valleys (14 atoms, 12 bands, 237 irreducible k-points): 3 s on 4 vCPUs (AMD EPYC).", "Together these used 2.0 vCPU-hours."]}}